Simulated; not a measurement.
{"material": "Mo₂B on 6H-SiC(000-1)", "family": "contacts to silicon carbide", "design": {"semiconductor": "6H-SiC", "face": "(000-1)", "contact": "Mo2B"}, "name": "Mo₂B on 6H-SiC(000-1)", "semiconductor": "6H-SiC", "semiconductor_face": "(000-1)", "contact": "Mo2B", "contact_structure": "relaxed from COD 1511240", "contact_space_group": "I4/mcm", "spin": "none, so any magnetic order is left out", "terminating_element": null, "segregated_element": null, "method": "Periodic cells of alternating semiconductor and contact, each with two interfaces and its own orientation of the contact, which takes the strain. The learned potential PET-MAD chose each cell's endings and arrangement. Our DFT code then relaxed all but the semiconductor's middle in r²SCAN (PAW, 480 eV). A barrier joins r²SCAN's Fermi level to the bulk's HSE06 band edges through the electrostatic potential in that middle, with spin–orbit coupling in the valence edge. It is the named face's, and the interface energy is the mean of that face's and the opposite one's. The interface energy is against the bulk semiconductor and the strained contact, whose strain energy is the learned potential's, at the chemical potentials given, which are in the middle of any range that is left free, and against the pure element for any added atoms. That with no reservoir has each cell at the potentials that favour it least, of those that the two crystals allow. A relaxation has settled once its forces are under 0.12 eV/Å and the next step promises under 0.03 eV, or once they are under 0.35 eV/Å and two steps have gained under 0.03 eV.", "check_against_measurements": {"summary": "This method failed its comparison with measurements on such contacts. Against 8 published barriers of cleanly laid or reacted contacts on bare 6H-SiC, it was 0.39 eV off (root mean square), and 0.18 eV too high on average. Seven more, on oxygen-covered 3C-SiC, were 0.71 eV too low. Over all 15, the difference between two contacts was 0.51 eV off, which is worse than the 0.41 eV of predicting none, and had the right sign in only 12 of 23 pairs that differ by 0.2 eV or more. Most compounds, and interface energies, are unchecked. The calculated gaps are 0.11 to 0.14 eV under the measured ones in Hara's thesis (Kyoto University). So these values are this method's, and aren't known to be a real contact's.", "properties": {}}, "notes": ["on this polar face the barrier is rough, as the potential's slope in the semiconductor's middle is followed in a straight line to the face", "every interface is clean and at 0 K; the search lets the outer 3 to 4 Å of each crystal mix, which for a reactive metal can take up most or all of the contact, as that may be only 11 Å thick", "the search is short and can miss the lowest arrangement, and the barriers have no image lowering or band bending", "the k-mesh is shifted to leave out the zone's centre, so states at a band's very edge aren't sampled; a negative barrier means that the Fermi level lies in the band, and its size is rough", "VASP supplied the band edges' small steps from the k-mesh to the true extrema, and the spin–orbit shift", "the search could add or remove outer atoms, so the element that meets the contact needn't be the one that usually ends this face"], "electron_barrier_eV": 1.22, "hole_barrier_eV": 1.69, "hse06_band_gap_eV": 2.91, "interface_energy_J_per_m2": 2.5, "interface_energy_with_no_reservoir_J_per_m2": 2.96, "values_are": "means over the cells", "cells_without_a_result": 0, "barrier_standard_error_eV": 0.14, "barrier_standard_error_is": "from the 0.27 eV by which such a contact's cells usually scatter", "chemical_potentials_against_the_elements_eV": {"Si": -0.36, "C": -0.36, "Mo": -0.25, "B": -0.49}, "cells": [{"contact_face": "(112)", "contact_strains_percent": [2.1, 0.8], "area_angstrom2": 73.8, "formula": "C72B29Mo55Si81", "electron_barrier_eV": 1.1, "hole_barrier_eV": 1.81, "interface_energy_J_per_m2": 2.55, "rough_electron_barrier_at_the_opposite_face_eV": 0.73, "k_mesh": [4, 4, 1], "largest_force_eV_per_angstrom": 0.261, "relaxation_settled": true, "thickest_mixed_layer_angstrom": 0.0, "contact_atoms": 84, "contact_atoms_over_3.6_angstrom_from_the_semiconductors": 56, "structure_from_the_learned_potential": {"lattice_angstrom": [[9.23, 0.0, 0.0], [4.615, 7.993, 0.0], [1.296, -3.331, 36.107]], "species": ["Mo", "Mo", "Mo", "Mo", "Mo", "Mo", "B", "B", "B", "B", "Mo", "Mo", "Mo", "Mo", "B", "B", "B", "B", "B", "Mo", "Mo", "Mo", "Mo", "Mo", "Si", "Si", "Si", "Si", "Si", "Si", "Si", "Si", "Si", "C", "C", "C", "C", "C", "C", "C", "C", "C", "Si", "Si", "Si", "Si", "Si", "Si", "Si", "Si", "Si", "C", "C", "C", "C", "C", "C", "C", "C", "C", "Si", "Si", "Si", "Si", "Si", "Si", "Si", "Si", "Si", "C", "C", "C", "C", "C", "C", "C", "C", "C", "Si", "Si", "Si", "Si", "Si", "Si", "Si", "Si", "Si", "C", "C", "C", "C", "C", "C", "C", "C", "C", "Si", "Si", "Si", "Si", "Si", "Si", "Si", "Si", "Si", "C", "C", "C", "C", "C", "C", "C", "C", "C", "Si", "Si", "Si", "Si", "Si", "Si", "Si", "Si", "Si", "C", "C", "C", "C", "C", "C", "C", "C", "C", "Si", "Si", "Si", "Si", "Si", "Si", "Si", "Si", "Si", "C", "C", "C", "C", "C", "C", "C", "C", "C", "Si", "Si", "Si", "Si", "Si", "Si", "Si", "Si", "Si", "C", "C", "C", "C", "C", "C", "C", "C", "C", "Si", "Si", "Si", "Si", "Si", "Si", "Si", "Si", "Si", "Mo", "Mo", "Mo", "Mo", "Mo", "Mo", "B", "B", "B", "B", "Mo", "Mo", "Mo", "Mo", "B", "B", "B", "B", "Mo", "Mo", "Mo", "Mo", "Mo", "Mo", "Mo", "Mo", "B", "B", "B", "B", "Mo", "Mo", "Mo", "Mo", "Mo", "Mo", "Mo", "Mo", "B", "B", "B", "B", "Mo", "Mo", "Mo", "Mo", "Mo", "Mo", "Mo", "Mo", "B", "B", "B", "B", "Mo", "Mo", "Mo", "Mo", "Mo", "Mo"], "cartesian_positions_angstrom": [[3.899, 5.045, -14.995], [6.215, 1.039, -15.005], [8.987, 1.369, -14.567], [9.092, 6.723, -14.406], [6.717, 5.4, -14.414], [2.135, 2.701, -14.352], [4.952, 7.096, -14.294], [7.301, 3.103, -14.247], [10.799, 5.059, -14.295], [3.894, 1.078, -14.314], [5.068, 3.058, -13.608], [11.906, 7.006, -13.384], [2.084, 0.157, -13.087], [9.126, 3.912, -13.045], [9.141, 0.069, -12.735], [10.18, 5.856, -12.578], [3.36, 1.991, -12.574], [6.864, 4.004, -12.568], [9.694, 1.713, -12.462], [7.421, 1.647, -12.4], [2.728, 4.262, -12.345], [4.93, 0.407, -12.347], [4.998, 5.845, -12.337], [7.891, 6.05, -12.008], [12.26, 7.074, -10.578], [3.061, 1.775, -10.511], [9.286, 1.824, -10.434], [6.195, 7.135, -10.392], [4.623, 4.406, -10.36], [6.112, 1.804, -10.331], [10.655, 4.508, -10.328], [7.631, 4.321, -10.33], [9.285, 7.055, -10.226], [7.714, 0.883, -9.895], [3.036, 3.554, -9.846], [4.618, 6.235, -9.856], [4.584, 0.89, -9.794], [1.56, 0.907, -9.794], [7.688, 6.182, -9.706], [9.202, 3.54, -9.701], [10.816, 6.233, -9.661], [6.1, 3.528, -9.66], [7.698, 0.895, -7.93], [4.622, 6.223, -7.92], [3.06, 3.56, -7.902], [1.55, 0.896, -7.888], [4.602, 0.89, -7.87], [7.695, 6.199, -7.842], [9.224, 3.551, -7.829], [10.794, 6.226, -7.816], [6.135, 3.549, -7.807], [0.002, 0.004, -7.295], [6.162, 0.023, -7.263], [3.103, 5.327, -7.257], [4.586, 2.66, -7.253], [7.691, 7.989, -7.255], [1.543, 2.665, -7.254], [6.144, 5.336, -7.242], [7.686, 2.654, -7.245], [9.24, 5.331, -7.225], [-0.0, 0.001, -5.369], [1.543, 2.666, -5.35], [3.089, 5.328, -5.352], [3.077, -0.0, -5.35], [4.603, 2.662, -5.346], [6.149, 5.335, -5.343], [6.159, 0.011, -5.353], [7.692, 2.657, -5.346], [9.234, 5.33, -5.335], [7.697, 0.886, -4.723], [9.23, 3.55, -4.722], [10.776, 6.222, -4.729], [1.537, 0.888, -4.731], [3.075, 3.555, -4.719], [4.616, 6.223, -4.724], [4.615, 0.887, -4.724], [6.149, 3.551, -4.728], [7.692, 6.218, -4.72], [7.692, 0.888, -2.831], [9.23, 3.553, -2.831], [10.768, 6.217, -2.831], [1.538, 0.888, -2.831], [3.077, 3.553, -2.831], [4.615, 6.217, -2.831], [4.615, 0.888, -2.831], [6.153, 3.553, -2.831], [7.692, 6.217, -2.831], [6.153, 1.776, -2.204], [7.692, 4.441, -2.204], [9.23, 7.105, -2.204], [9.23, 1.776, -2.204], [10.768, 4.441, -2.204], [12.307, 7.105, -2.204], [3.077, 1.776, -2.204], [4.615, 4.441, -2.204], [6.153, 7.105, -2.204], [6.153, 1.776, -0.317], [7.692, 4.441, -0.317], [9.23, 7.105, -0.317], [9.23, 1.776, -0.317], [10.768, 4.441, -0.317], [12.307, 7.105, -0.317], [3.077, 1.776, -0.317], [4.615, 4.441, -0.317], [6.153, 7.105, -0.317], [0.0, 0.0, 0.307], [1.538, 2.664, 0.307], [3.077, 5.329, 0.307], [3.077, 0.0, 0.307], [4.615, 2.664, 0.307], [6.153, 5.329, 0.307], [6.153, 0.0, 0.307], [7.692, 2.664, 0.307], [9.23, 5.329, 0.307], [0.0, 0.0, 2.2], [1.538, 2.664, 2.2], [3.077, 5.329, 2.2], [3.077, 0.0, 2.2], [4.615, 2.664, 2.2], [6.153, 5.329, 2.2], [6.153, 0.0, 2.2], [7.692, 2.664, 2.2], [9.23, 5.329, 2.2], [6.153, 1.776, 2.831], [7.692, 4.441, 2.831], [9.23, 7.105, 2.831], [9.23, 1.776, 2.831], [10.768, 4.441, 2.831], [12.307, 7.105, 2.831], [3.077, 1.776, 2.831], [4.615, 4.441, 2.831], [6.153, 7.105, 2.831], [6.172, 1.764, 4.7], [7.691, 4.448, 4.706], [9.233, 7.097, 4.716], [9.234, 1.767, 4.72], [10.756, 4.439, 4.722], [12.297, 7.095, 4.735], [3.079, 1.782, 4.712], [4.612, 4.452, 4.708], [6.148, 7.101, 4.733], [7.71, 0.876, 5.371], [9.206, 3.544, 5.344], [10.759, 6.2, 5.39], [1.547, 0.881, 5.358], [3.08, 3.574, 5.335], [4.596, 6.219, 5.392], [4.625, 0.887, 5.302], [6.154, 3.543, 5.292], [7.697, 6.224, 5.365], [6.143, 3.523, 7.141], [4.641, 0.895, 7.155], [3.085, 3.598, 7.215], [9.173, 3.534, 7.229], [1.577, 0.885, 7.251], [7.706, 6.237, 7.267], [7.72, 0.86, 7.276], [4.58, 6.225, 7.312], [10.741, 6.188, 7.309], [10.777, 2.69, 7.731], [6.143, 5.294, 7.735], [4.608, 2.677, 7.778], [10.774, 7.981, 7.819], [7.621, 2.636, 7.875], [3.143, 0.048, 7.872], [9.182, 5.278, 7.911], [0.069, -0.002, 7.965], [12.281, 5.34, 8.024], [6.246, 5.124, 9.522], [10.817, 2.979, 9.522], [4.732, 2.453, 9.633], [6.013, 0.294, 9.662], [7.234, 2.478, 9.811], [3.492, 0.32, 9.807], [9.155, 4.952, 9.851], [0.368, 0.046, 9.932], [11.8, 5.156, 10.062], [7.087, 6.543, 11.15], [9.272, 2.44, 11.184], [3.016, 2.677, 11.494], [5.46, 3.99, 11.506], [9.917, 6.7, 11.517], [7.707, 0.145, 11.598], [4.8, 6.521, 11.756], [10.413, 4.406, 11.991], [7.076, 2.516, 12.024], [3.538, 0.451, 12.022], [8.189, 4.468, 12.447], [1.279, 0.464, 12.466], [12.309, 5.423, 12.719], [5.355, 1.401, 12.977], [3.082, 1.382, 13.544], [10.038, 5.37, 13.528], [6.48, 3.395, 13.637], [13.404, 7.374, 13.607], [5.892, 5.736, 13.669], [10.585, 3.057, 13.763], [8.281, 7.044, 13.778], [8.22, 1.721, 13.77], [4.149, 3.425, 14.263], [11.096, 7.366, 14.299], [8.214, 4.473, 15.019], [1.299, 0.476, 15.035], [5.888, 4.427, 15.594], [8.182, 0.429, 15.656], [9.295, 6.573, 15.854], [2.374, 2.571, 15.844], [11.025, 4.857, 15.661], [4.097, 0.862, 15.676], [6.458, 2.139, 15.706], [4.173, 6.132, 15.68], [9.292, 2.468, 16.391], [6.982, 6.457, 16.371], [4.141, 3.579, 16.999], [11.056, 7.573, 17.03], [11.074, 3.476, 17.578], [8.762, 7.471, 17.573], [5.202, 5.625, 17.821], [7.516, 1.626, 17.84], [6.95, 3.916, 17.685], [4.639, 7.913, 17.682], [2.405, 1.194, 17.742], [9.332, 5.191, 17.731], [5.218, 1.526, 18.396], [12.131, 5.522, 18.378], [9.289, 2.636, 19.049], [6.982, 6.638, 19.022], [6.984, 2.543, 19.588], [4.662, 6.522, 19.51], [10.398, 4.675, 19.774], [3.465, 0.663, 19.809], [2.886, 2.959, 19.726], [9.803, 6.979, 19.738], [7.559, 0.248, 19.752], [5.235, 4.221, 19.708], [1.137, 0.636, 20.448], [8.078, 4.642, 20.421]]}, "structure_relaxed_in_r2scan": {"lattice_angstrom": [[9.23, 0.0, 0.0], [4.615, 7.993, 0.0], [1.363, -3.312, 36.114]], "species": ["Mo", "Mo", "Mo", "Mo", "Mo", "Mo", "B", "B", "B", "B", "Mo", "Mo", "Mo", "Mo", "B", "B", "B", "B", "B", "Mo", "Mo", "Mo", "Mo", "Mo", "Si", "Si", "Si", "Si", "Si", "Si", "Si", "Si", "Si", "C", "C", "C", "C", "C", "C", "C", "C", "C", "Si", "Si", "Si", "Si", "Si", "Si", "Si", "Si", "Si", "C", "C", "C", "C", "C", "C", "C", "C", "C", "Si", "Si", "Si", "Si", "Si", "Si", "Si", "Si", "Si", "C", "C", "C", "C", "C", "C", "C", "C", "C", "Si", "Si", "Si", "Si", "Si", "Si", "Si", "Si", "Si", "C", "C", "C", "C", "C", "C", "C", "C", "C", "Si", "Si", "Si", "Si", "Si", "Si", "Si", "Si", "Si", "C", "C", "C", "C", "C", "C", "C", "C", "C", "Si", "Si", "Si", "Si", "Si", "Si", "Si", "Si", "Si", "C", "C", "C", "C", "C", "C", "C", "C", "C", "Si", "Si", "Si", "Si", "Si", "Si", "Si", "Si", "Si", "C", "C", "C", "C", "C", "C", "C", "C", "C", "Si", "Si", "Si", "Si", "Si", "Si", "Si", "Si", "Si", "C", "C", "C", "C", "C", "C", "C", "C", "C", "Si", "Si", "Si", "Si", "Si", "Si", "Si", "Si", "Si", "Mo", "Mo", "Mo", "Mo", "Mo", "Mo", "B", "B", "B", "B", "Mo", "Mo", "Mo", "Mo", "B", "B", "B", "B", "Mo", "Mo", "Mo", "Mo", "Mo", "Mo", "Mo", "Mo", "B", "B", "B", "B", "Mo", "Mo", "Mo", "Mo", "Mo", "Mo", "Mo", "Mo", "B", "B", "B", "B", "Mo", "Mo", "Mo", "Mo", "Mo", "Mo", "Mo", "Mo", "B", "B", "B", "B", "Mo", "Mo", "Mo", "Mo", "Mo", "Mo"], "cartesian_positions_angstrom": [[3.834, 5.055, -15.028], [6.137, 1.058, -15.062], [8.937, 1.382, -14.556], [9.061, 6.718, -14.42], [6.658, 5.388, -14.414], [2.089, 2.71, -14.376], [4.883, 7.102, -14.318], [7.235, 3.131, -14.269], [10.744, 5.077, -14.322], [3.848, 1.101, -14.292], [5.031, 3.073, -13.61], [11.86, 6.993, -13.47], [2.022, 0.154, -13.128], [9.086, 3.936, -13.108], [9.074, 0.06, -12.737], [10.136, 5.854, -12.623], [3.303, 2.001, -12.57], [6.84, 4.014, -12.565], [9.627, 1.726, -12.454], [7.328, 1.706, -12.487], [2.657, 4.297, -12.411], [4.907, 0.388, -12.423], [4.952, 5.818, -12.347], [7.827, 6.109, -12.011], [12.249, 7.079, -10.579], [3.058, 1.792, -10.507], [9.282, 1.797, -10.44], [6.186, 7.136, -10.388], [4.613, 4.406, -10.354], [6.116, 1.79, -10.359], [10.658, 4.488, -10.33], [7.618, 4.312, -10.37], [9.271, 7.066, -10.239], [7.711, 0.872, -9.848], [3.036, 3.552, -9.793], [4.606, 6.238, -9.833], [4.584, 0.897, -9.778], [1.564, 0.904, -9.772], [7.691, 6.165, -9.714], [9.189, 3.527, -9.713], [10.797, 6.226, -9.677], [6.096, 3.518, -9.666], [7.701, 0.894, -7.914], [4.62, 6.225, -7.913], [3.063, 3.56, -7.88], [1.555, 0.893, -7.885], [4.606, 0.889, -7.867], [7.696, 6.193, -7.85], [9.219, 3.547, -7.843], [10.788, 6.223, -7.829], [6.136, 3.544, -7.818], [0.005, 0.003, -7.279], [6.161, 0.016, -7.257], [3.097, 5.332, -7.247], [4.59, 2.658, -7.238], [7.694, 7.982, -7.248], [1.538, 2.664, -7.245], [6.143, 5.331, -7.243], [7.685, 2.655, -7.234], [9.24, 5.324, -7.225], [-0.0, 0.0, -5.367], [1.542, 2.664, -5.352], [3.088, 5.33, -5.35], [3.079, -0.002, -5.35], [4.604, 2.661, -5.343], [6.152, 5.334, -5.349], [6.16, 0.008, -5.355], [7.692, 2.659, -5.344], [9.23, 5.326, -5.341], [7.697, 0.887, -4.719], [9.234, 3.549, -4.717], [10.772, 6.219, -4.726], [1.538, 0.887, -4.727], [3.075, 3.556, -4.716], [4.619, 6.222, -4.721], [4.618, 0.885, -4.72], [6.149, 3.552, -4.724], [7.693, 6.218, -4.717], [7.692, 0.888, -2.831], [9.23, 3.553, -2.831], [10.768, 6.217, -2.831], [1.538, 0.888, -2.831], [3.077, 3.553, -2.831], [4.615, 6.217, -2.831], [4.615, 0.888, -2.831], [6.153, 3.553, -2.831], [7.692, 6.217, -2.831], [6.153, 1.776, -2.204], [7.692, 4.441, -2.204], [9.23, 7.105, -2.204], [9.23, 1.776, -2.204], [10.768, 4.441, -2.204], [12.307, 7.105, -2.204], [3.077, 1.776, -2.204], [4.615, 4.441, -2.204], [6.153, 7.105, -2.204], [6.153, 1.776, -0.317], [7.692, 4.441, -0.317], [9.23, 7.105, -0.317], [9.23, 1.776, -0.317], [10.768, 4.441, -0.317], [12.307, 7.105, -0.317], [3.077, 1.776, -0.317], [4.615, 4.441, -0.317], [6.153, 7.105, -0.317], [0.0, 0.0, 0.307], [1.538, 2.664, 0.307], [3.077, 5.329, 0.307], [3.077, 0.0, 0.307], [4.615, 2.664, 0.307], [6.153, 5.329, 0.307], [6.153, 0.0, 0.307], [7.692, 2.664, 0.307], [9.23, 5.329, 0.307], [0.0, 0.0, 2.2], [1.538, 2.664, 2.2], [3.077, 5.329, 2.2], [3.077, 0.0, 2.2], [4.615, 2.664, 2.2], [6.153, 5.329, 2.2], [6.153, 0.0, 2.2], [7.692, 2.664, 2.2], [9.23, 5.329, 2.2], [6.153, 1.776, 2.831], [7.692, 4.441, 2.831], [9.23, 7.105, 2.831], [9.23, 1.776, 2.831], [10.768, 4.441, 2.831], [12.307, 7.105, 2.831], [3.077, 1.776, 2.831], [4.615, 4.441, 2.831], [6.153, 7.105, 2.831], [6.17, 1.772, 4.706], [7.688, 4.445, 4.717], [9.231, 7.099, 4.723], [9.235, 1.768, 4.725], [10.759, 4.441, 4.727], [12.296, 7.098, 4.731], [3.08, 1.784, 4.714], [4.613, 4.455, 4.712], [6.153, 7.103, 4.736], [7.708, 0.878, 5.361], [9.209, 3.544, 5.346], [10.759, 6.203, 5.385], [1.552, 0.883, 5.352], [3.083, 3.575, 5.33], [4.593, 6.226, 5.37], [4.625, 0.893, 5.3], [6.15, 3.546, 5.308], [7.7, 6.222, 5.372], [6.132, 3.536, 7.173], [4.64, 0.899, 7.158], [3.089, 3.596, 7.212], [9.177, 3.528, 7.237], [1.576, 0.886, 7.25], [7.695, 6.224, 7.288], [7.713, 0.862, 7.27], [4.574, 6.238, 7.28], [10.739, 6.19, 7.312], [10.786, 2.689, 7.734], [6.118, 5.308, 7.751], [4.601, 2.672, 7.794], [10.765, 7.986, 7.82], [7.615, 2.633, 7.881], [3.147, 0.043, 7.872], [9.183, 5.267, 7.921], [0.061, 0.01, 7.936], [12.282, 5.339, 8.005], [5.968, 5.298, 9.541], [10.848, 2.961, 9.525], [4.716, 2.481, 9.662], [6.0, 0.289, 9.669], [7.26, 2.43, 9.812], [3.515, 0.246, 9.781], [9.257, 4.937, 9.855], [0.323, -0.015, 9.904], [11.885, 5.134, 10.055], [7.102, 6.515, 11.17], [9.302, 2.424, 11.192], [2.994, 2.713, 11.527], [5.458, 4.043, 11.501], [9.916, 6.702, 11.526], [7.714, 0.165, 11.562], [4.787, 6.559, 11.904], [10.426, 4.408, 12.02], [7.068, 2.506, 12.027], [3.575, 0.464, 12.01], [8.236, 4.449, 12.45], [1.317, 0.435, 12.453], [12.279, 5.43, 12.728], [5.348, 1.428, 12.958], [3.096, 1.392, 13.569], [10.051, 5.38, 13.562], [6.495, 3.392, 13.619], [13.402, 7.356, 13.565], [5.887, 5.726, 13.706], [10.608, 3.069, 13.764], [8.305, 7.084, 13.778], [8.207, 1.721, 13.781], [4.161, 3.448, 14.307], [11.106, 7.403, 14.341], [8.194, 4.489, 15.034], [1.288, 0.499, 15.033], [5.88, 4.487, 15.671], [8.171, 0.498, 15.724], [9.302, 6.595, 15.858], [2.384, 2.593, 15.851], [11.046, 4.877, 15.656], [4.112, 0.888, 15.679], [6.456, 2.178, 15.711], [4.162, 6.172, 15.673], [9.317, 2.505, 16.393], [7.008, 6.497, 16.393], [4.151, 3.589, 17.011], [11.058, 7.599, 17.024], [11.084, 3.512, 17.587], [8.767, 7.508, 17.592], [5.224, 5.634, 17.787], [7.539, 1.634, 17.812], [6.964, 3.936, 17.7], [4.652, 7.93, 17.697], [2.422, 1.231, 17.743], [9.343, 5.236, 17.736], [5.241, 1.549, 18.405], [12.151, 5.551, 18.366], [9.29, 2.669, 19.028], [6.981, 6.658, 19.025], [6.996, 2.565, 19.586], [4.668, 6.549, 19.529], [10.418, 4.685, 19.746], [3.487, 0.673, 19.776], [2.905, 2.987, 19.719], [9.812, 6.994, 19.728], [7.567, 0.281, 19.751], [5.228, 4.248, 19.701], [1.156, 0.666, 20.43], [8.105, 4.661, 20.425]]}}, {"contact_face": "(110)", "contact_strains_percent": [3.9, -1.1], "area_angstrom2": 57.4, "formula": "C56B18Mo42Si63", "electron_barrier_eV": 1.12, "hole_barrier_eV": 1.79, "interface_energy_J_per_m2": 2.39, "rough_electron_barrier_at_the_opposite_face_eV": 1.22, "k_mesh": [4, 4, 1], "largest_force_eV_per_angstrom": 0.069, "relaxation_settled": true, "thickest_mixed_layer_angstrom": 0.0, "contact_atoms": 60, "contact_atoms_over_3.6_angstrom_from_the_semiconductors": 42, "structure_from_the_learned_potential": {"lattice_angstrom": [[6.153, 5.329, 0.0], [-7.692, 2.664, 0.0], [-2.815, -2.201, 35.475]], "species": ["Mo", "Mo", "Mo", "B", "B", "B", "B", "B", "B", "Mo", "Mo", "Mo", "Mo", "Mo", "Mo", "Mo", "Mo", "Mo", "Si", "Si", "Si", "Si", "Si", "Si", "Si", "C", "C", "C", "C", "C", "C", "C", "Si", "Si", "Si", "Si", "Si", "Si", "Si", "C", "C", "C", "C", "C", "C", "C", "Si", "Si", "Si", "Si", "Si", "Si", "Si", "C", "C", "C", "C", "C", "C", "C", "Si", "Si", "Si", "Si", "Si", "Si", "Si", "C", "C", "C", "C", "C", "C", "C", "Si", "Si", "Si", "Si", "Si", "Si", "Si", "C", "C", "C", "C", "C", "C", "C", "Si", "Si", "Si", "Si", "Si", "Si", "Si", "C", "C", "C", "C", "C", "C", "C", "Si", "Si", "Si", "Si", "Si", "Si", "Si", "C", "C", "C", "C", "C", "C", "C", "Si", "Si", "Si", "Si", "Si", "Si", "Si", "C", "C", "C", "C", "C", "C", "C", "Si", "Si", "Si", "Si", "Si", "Si", "Si", "Mo", "Mo", "Mo", "Mo", "Mo", "Mo", "Mo", "Mo", "Mo", "B", "B", "B", "B", "B", "B", "Mo", "Mo", "Mo", "Mo", "Mo", "Mo", "Mo", "Mo", "Mo", "Mo", "Mo", "Mo", "B", "B", "B", "B", "B", "B", "Mo", "Mo", "Mo", "Mo", "Mo", "Mo", "Mo", "Mo", "Mo"], "cartesian_positions_angstrom": [[-0.294, 3.966, -15.043], [4.296, 4.85, -14.944], [-4.923, 3.119, -14.938], [-2.629, 3.128, -14.46], [-1.625, 6.087, -14.437], [-3.265, 1.445, -14.368], [1.902, 4.22, -14.302], [-7.19, 2.493, -14.323], [1.279, 2.349, -14.286], [0.639, 6.21, -13.638], [-0.978, 1.632, -13.62], [-4.282, 5.358, -13.494], [-1.716, 4.451, -12.965], [3.025, 5.283, -12.556], [-3.566, 2.706, -12.479], [-1.964, 6.977, -12.418], [0.704, 3.578, -12.392], [-6.194, 3.576, -12.364], [0.04, 7.085, -10.454], [-4.602, 4.482, -10.456], [-1.532, 4.441, -10.478], [-0.044, 1.748, -10.441], [-3.082, 1.648, -10.309], [1.651, 4.493, -10.307], [4.486, 4.513, -10.312], [-1.556, 6.244, -9.855], [-3.084, 3.526, -9.842], [-6.148, 3.555, -9.841], [0.03, 3.553, -9.851], [1.508, 6.217, -9.66], [3.084, 3.518, -9.653], [-1.526, 0.913, -9.652], [-1.544, 6.228, -7.918], [-6.152, 3.556, -7.911], [-3.079, 3.548, -7.91], [0.008, 3.555, -7.914], [1.526, 6.223, -7.815], [3.078, 3.539, -7.81], [-1.529, 0.899, -7.809], [-0.02, 5.324, -7.264], [-3.06, 5.32, -7.261], [-1.534, 2.686, -7.26], [-4.617, 2.683, -7.254], [-1.522, 7.989, -7.255], [1.524, 2.656, -7.252], [3.076, 5.33, -7.218], [-4.614, 2.675, -5.353], [-3.067, 5.325, -5.356], [-1.536, 2.676, -5.355], [-0.008, 5.326, -5.358], [0.01, -0.004, -5.353], [1.531, 2.66, -5.352], [3.077, 5.33, -5.335], [-6.153, 3.553, -4.718], [3.078, 3.546, -4.725], [-3.075, 3.553, -4.72], [-1.538, 6.217, -4.72], [-1.532, 0.892, -4.725], [0.0, 3.555, -4.72], [1.532, 6.221, -4.725], [-6.153, 3.553, -2.831], [3.077, 3.553, -2.831], [-3.077, 3.553, -2.831], [-1.538, 6.217, -2.831], [-1.538, 0.888, -2.831], [0.0, 3.553, -2.831], [1.538, 6.217, -2.831], [0.0, 1.776, -2.204], [1.538, 4.441, -2.204], [-4.615, 4.441, -2.204], [4.615, 4.441, -2.204], [-3.077, 1.776, -2.204], [-1.538, 4.441, -2.204], [0.0, 7.105, -2.204], [0.0, 1.776, -0.317], [1.538, 4.441, -0.317], [-4.615, 4.441, -0.317], [4.615, 4.441, -0.317], [-3.077, 1.776, -0.317], [-1.538, 4.441, -0.317], [0.0, 7.105, -0.317], [-4.615, 2.664, 0.307], [-3.077, 5.329, 0.307], [-1.538, 2.664, 0.307], [0.0, 5.329, 0.307], [0.0, 0.0, 0.307], [1.538, 2.664, 0.307], [3.077, 5.329, 0.307], [-4.615, 2.664, 2.2], [-3.077, 5.329, 2.2], [-1.538, 2.664, 2.2], [0.0, 5.329, 2.2], [0.0, 0.0, 2.2], [1.538, 2.664, 2.2], [3.077, 5.329, 2.2], [0.0, 1.776, 2.831], [1.538, 4.441, 2.831], [-4.615, 4.441, 2.831], [4.615, 4.441, 2.831], [-3.077, 1.776, 2.831], [-1.538, 4.441, 2.831], [0.0, 7.105, 2.831], [0.007, 1.778, 4.73], [1.54, 4.43, 4.73], [-4.623, 4.443, 4.73], [4.6, 4.431, 4.713], [-3.076, 1.774, 4.698], [-1.526, 4.43, 4.712], [0.002, 7.12, 4.714], [-6.156, 3.565, 5.405], [3.067, 3.54, 5.406], [-3.076, 3.55, 5.316], [-1.538, 6.215, 5.293], [-1.539, 0.883, 5.317], [0.012, 3.547, 5.397], [1.538, 6.216, 5.316], [-1.538, 6.213, 7.138], [1.542, 6.216, 7.179], [-3.078, 3.545, 7.18], [-1.539, 0.884, 7.182], [0.007, 3.56, 7.324], [3.08, 3.536, 7.338], [-6.168, 3.558, 7.338], [-1.557, 2.656, 7.812], [-4.606, 2.649, 7.819], [3.082, 5.343, 7.817], [0.002, 5.374, 7.82], [6.113, 5.297, 7.826], [-3.03, 5.298, 7.826], [1.53, 2.67, 8.09], [-1.899, 2.497, 9.651], [-4.293, 2.428, 9.658], [3.119, 5.712, 9.657], [-2.628, 5.363, 9.682], [-1.686, 7.584, 9.681], [-0.244, 5.663, 9.678], [1.436, 2.788, 10.145], [3.804, 4.214, 11.393], [-0.889, 3.771, 11.403], [-5.877, 2.583, 11.439], [-0.658, 1.059, 11.506], [1.284, 5.322, 11.506], [-3.685, 4.213, 11.514], [-3.035, 1.76, 12.676], [-1.433, 6.164, 12.705], [1.627, 2.601, 12.732], [4.601, 5.166, 13.329], [-0.673, 2.446, 13.356], [0.834, 6.772, 13.357], [-4.715, 3.322, 13.376], [-3.776, 5.794, 13.384], [0.035, 4.318, 13.392], [-2.317, 3.979, 13.971], [2.345, 4.858, 13.991], [-6.992, 3.116, 14.01], [-1.745, 1.31, 15.286], [-4.826, 4.83, 15.319], [-0.206, 5.746, 15.295], [0.302, 3.089, 15.314], [-2.782, 6.63, 15.293], [-4.331, 2.184, 15.307], [-2.34, 3.994, 16.625], [2.283, 4.872, 16.616], [-6.959, 3.102, 16.645], [-3.768, 5.948, 17.253], [0.837, 6.836, 17.295], [-0.7, 2.348, 17.261], [4.577, 5.151, 17.259], [-4.68, 3.332, 17.298], [-0.061, 4.236, 17.255], [-1.454, 6.181, 17.881], [-2.995, 1.729, 17.846], [1.624, 2.608, 17.88], [3.601, 4.432, 19.28], [-5.593, 2.631, 19.391], [-1.016, 3.516, 19.269], [-0.49, 0.864, 19.191], [-3.553, 4.459, 19.102], [1.036, 5.26, 19.087]]}, "structure_relaxed_in_r2scan": {"lattice_angstrom": [[6.153, 5.329, 0.0], [-7.692, 2.664, 0.0], [-2.695, -2.241, 35.581]], "species": ["Mo", "Mo", "Mo", "B", "B", "B", "B", "B", "B", "Mo", "Mo", "Mo", "Mo", "Mo", "Mo", "Mo", "Mo", "Mo", "Si", "Si", "Si", "Si", "Si", "Si", "Si", "C", "C", "C", "C", "C", "C", "C", "Si", "Si", "Si", "Si", "Si", "Si", "Si", "C", "C", "C", "C", "C", "C", "C", "Si", "Si", "Si", "Si", "Si", "Si", "Si", "C", "C", "C", "C", "C", "C", "C", "Si", "Si", "Si", "Si", "Si", "Si", "Si", "C", "C", "C", "C", "C", "C", "C", "Si", "Si", "Si", "Si", "Si", "Si", "Si", "C", "C", "C", "C", "C", "C", "C", "Si", "Si", "Si", "Si", "Si", "Si", "Si", "C", "C", "C", "C", "C", "C", "C", "Si", "Si", "Si", "Si", "Si", "Si", "Si", "C", "C", "C", "C", "C", "C", "C", "Si", "Si", "Si", "Si", "Si", "Si", "Si", "C", "C", "C", "C", "C", "C", "C", "Si", "Si", "Si", "Si", "Si", "Si", "Si", "Mo", "Mo", "Mo", "Mo", "Mo", "Mo", "Mo", "Mo", "Mo", "B", "B", "B", "B", "B", "B", "Mo", "Mo", "Mo", "Mo", "Mo", "Mo", "Mo", "Mo", "Mo", "Mo", "Mo", "Mo", "B", "B", "B", "B", "B", "B", "Mo", "Mo", "Mo", "Mo", "Mo", "Mo", "Mo", "Mo", "Mo"], "cartesian_positions_angstrom": [[-0.421, 4.01, -15.149], [4.144, 4.885, -15.069], [-5.086, 3.151, -15.098], [-2.786, 3.238, -14.565], [-1.816, 6.064, -14.544], [-3.393, 1.495, -14.483], [1.782, 4.255, -14.408], [-7.341, 2.502, -14.512], [1.188, 2.417, -14.399], [0.474, 6.245, -13.716], [-1.133, 1.695, -13.749], [-4.286, 5.403, -13.651], [-1.752, 4.477, -12.991], [2.87, 5.361, -12.641], [-3.719, 2.723, -12.611], [-2.07, 7.107, -12.586], [0.658, 3.567, -12.485], [-6.249, 3.548, -12.608], [0.02, 7.15, -10.459], [-4.64, 4.434, -10.463], [-1.513, 4.442, -10.495], [0.006, 1.718, -10.434], [-3.079, 1.686, -10.358], [1.638, 4.495, -10.336], [4.52, 4.48, -10.346], [-1.537, 6.23, -9.83], [-3.068, 3.535, -9.828], [-6.15, 3.557, -9.718], [0.038, 3.544, -9.846], [1.506, 6.232, -9.683], [3.084, 3.511, -9.688], [-1.526, 0.904, -9.687], [-1.539, 6.225, -7.907], [-6.155, 3.553, -7.85], [-3.079, 3.545, -7.905], [0.015, 3.546, -7.906], [1.524, 6.224, -7.832], [3.081, 3.533, -7.834], [-1.532, 0.896, -7.833], [-0.013, 5.319, -7.259], [-3.062, 5.318, -7.254], [-1.532, 2.679, -7.258], [-4.611, 2.675, -7.231], [-1.535, 7.986, -7.233], [1.533, 2.662, -7.23], [3.075, 5.325, -7.232], [-4.611, 2.669, -5.345], [-3.069, 5.325, -5.356], [-1.537, 2.672, -5.356], [-0.009, 5.324, -5.358], [0.002, -0.005, -5.346], [1.53, 2.664, -5.344], [3.074, 5.328, -5.345], [-6.152, 3.552, -4.714], [3.078, 3.548, -4.72], [-3.073, 3.554, -4.716], [-1.537, 6.215, -4.716], [-1.537, 0.891, -4.721], [-0.003, 3.555, -4.714], [1.532, 6.216, -4.721], [-6.153, 3.553, -2.831], [3.077, 3.553, -2.831], [-3.077, 3.553, -2.831], [-1.538, 6.217, -2.831], [-1.538, 0.888, -2.831], [0.0, 3.553, -2.831], [1.538, 6.217, -2.831], [0.0, 1.776, -2.204], [1.538, 4.441, -2.204], [-4.615, 4.441, -2.204], [4.615, 4.441, -2.204], [-3.077, 1.776, -2.204], [-1.538, 4.441, -2.204], [0.0, 7.105, -2.204], [0.0, 1.776, -0.317], [1.538, 4.441, -0.317], [-4.615, 4.441, -0.317], [4.615, 4.441, -0.317], [-3.077, 1.776, -0.317], [-1.538, 4.441, -0.317], [0.0, 7.105, -0.317], [-4.615, 2.664, 0.307], [-3.077, 5.329, 0.307], [-1.538, 2.664, 0.307], [0.0, 5.329, 0.307], [0.0, 0.0, 0.307], [1.538, 2.664, 0.307], [3.077, 5.329, 0.307], [-4.615, 2.664, 2.2], [-3.077, 5.329, 2.2], [-1.538, 2.664, 2.2], [0.0, 5.329, 2.2], [0.0, 0.0, 2.2], [1.538, 2.664, 2.2], [3.077, 5.329, 2.2], [0.0, 1.776, 2.831], [1.538, 4.441, 2.831], [-4.615, 4.441, 2.831], [4.615, 4.441, 2.831], [-3.077, 1.776, 2.831], [-1.538, 4.441, 2.831], [0.0, 7.105, 2.831], [0.009, 1.778, 4.732], [1.536, 4.433, 4.731], [-4.621, 4.445, 4.731], [4.601, 4.434, 4.716], [-3.076, 1.774, 4.701], [-1.527, 4.434, 4.714], [0.002, 7.121, 4.716], [-6.153, 3.566, 5.399], [3.064, 3.544, 5.394], [-3.074, 3.55, 5.312], [-1.538, 6.218, 5.29], [-1.538, 0.886, 5.317], [0.009, 3.547, 5.395], [1.537, 6.219, 5.315], [-1.535, 6.216, 7.138], [1.54, 6.221, 7.183], [-3.077, 3.546, 7.179], [-1.54, 0.886, 7.185], [0.007, 3.563, 7.33], [3.077, 3.537, 7.328], [-6.164, 3.565, 7.338], [-1.562, 2.656, 7.82], [-4.598, 2.651, 7.822], [3.079, 5.347, 7.812], [-0.0, 5.38, 7.828], [6.116, 5.3, 7.824], [-3.03, 5.3, 7.81], [1.533, 2.674, 8.078], [-1.905, 2.493, 9.665], [-4.312, 2.43, 9.673], [3.117, 5.716, 9.654], [-2.648, 5.365, 9.658], [-1.707, 7.574, 9.671], [-0.242, 5.671, 9.69], [1.484, 2.762, 10.12], [3.779, 4.184, 11.367], [-0.866, 3.781, 11.39], [-5.923, 2.582, 11.426], [-0.657, 1.032, 11.506], [1.315, 5.301, 11.496], [-3.67, 4.191, 11.499], [-3.02, 1.765, 12.723], [-1.462, 6.14, 12.724], [1.641, 2.582, 12.755], [4.564, 5.118, 13.324], [-0.661, 2.432, 13.331], [0.826, 6.762, 13.331], [-4.732, 3.307, 13.352], [-3.782, 5.826, 13.364], [0.014, 4.265, 13.376], [-2.324, 3.953, 13.998], [2.3, 4.845, 13.983], [-7.012, 3.098, 14.016], [-1.759, 1.291, 15.241], [-4.834, 4.818, 15.291], [-0.228, 5.722, 15.264], [0.245, 3.086, 15.311], [-2.817, 6.612, 15.284], [-4.369, 2.181, 15.295], [-2.375, 3.98, 16.643], [2.268, 4.848, 16.618], [-6.977, 3.091, 16.647], [-3.796, 5.93, 17.25], [0.808, 6.818, 17.28], [-0.732, 2.343, 17.259], [4.547, 5.157, 17.238], [-4.712, 3.332, 17.281], [-0.091, 4.227, 17.256], [-1.487, 6.168, 17.843], [-3.03, 1.723, 17.818], [1.597, 2.614, 17.848], [3.593, 4.415, 19.277], [-5.631, 2.627, 19.342], [-1.007, 3.519, 19.292], [-0.528, 0.855, 19.163], [-3.604, 4.427, 19.092], [1.01, 5.273, 19.083]]}}, {"contact_face": "(110)", "contact_strains_percent": [2.1, -2.9], "area_angstrom2": 73.8, "formula": "C72B24Mo54Si82", "electron_barrier_eV": 1.14, "hole_barrier_eV": 1.77, "interface_energy_J_per_m2": 2.57, "rough_electron_barrier_at_the_opposite_face_eV": 0.8, "k_mesh": [4, 4, 1], "largest_force_eV_per_angstrom": 0.148, "relaxation_settled": true, "thickest_mixed_layer_angstrom": 0.3, "contact_atoms": 78, "contact_atoms_over_3.6_angstrom_from_the_semiconductors": 53, "structure_from_the_learned_potential": {"lattice_angstrom": [[9.23, 0.0, 0.0], [4.615, 7.993, 0.0], [3.067, -2.491, 35.548]], "species": ["Mo", "Mo", "Mo", "Mo", "B", "B", "B", "B", "B", "B", "B", "B", "Mo", "Mo", "Mo", "Mo", "Si", "Mo", "Mo", "Mo", "Mo", "Mo", "Mo", "Si", "Si", "Si", "Si", "Si", "Si", "Si", "Si", "Si", "C", "C", "C", "C", "C", "C", "C", "C", "C", "Si", "Si", "Si", "Si", "Si", "Si", "Si", "Si", "Si", "C", "C", "C", "C", "C", "C", "C", "C", "C", "Si", "Si", "Si", "Si", "Si", "Si", "Si", "Si", "Si", "C", "C", "C", "C", "C", "C", "C", "C", "C", "Si", "Si", "Si", "Si", "Si", "Si", "Si", "Si", "Si", "C", "C", "C", "C", "C", "C", "C", "C", "C", "Si", "Si", "Si", "Si", "Si", "Si", "Si", "Si", "Si", "C", "C", "C", "C", "C", "C", "C", "C", "C", "Si", "Si", "Si", "Si", "Si", "Si", "Si", "Si", "Si", "C", "C", "C", "C", "C", "C", "C", "C", "C", "Si", "Si", "Si", "Si", "Si", "Si", "Si", "Si", "Si", "C", "C", "C", "C", "C", "C", "C", "C", "C", "Si", "Si", "Si", "Si", "Si", "Si", "Si", "Si", "Si", "C", "C", "C", "C", "C", "C", "C", "C", "C", "Si", "Si", "Si", "Si", "Si", "Si", "Si", "Si", "Si", "Mo", "Mo", "Mo", "Mo", "Mo", "Mo", "Mo", "Mo", "Mo", "Mo", "Mo", "Mo", "B", "B", "B", "B", "B", "B", "B", "B", "Mo", "Mo", "Mo", "Mo", "Mo", "Mo", "Mo", "Mo", "Mo", "Mo", "Mo", "Mo", "Mo", "Mo", "Mo", "Mo", "B", "B", "B", "B", "B", "B", "B", "B", "Mo", "Mo", "Mo", "Mo", "Mo", "Mo", "Mo", "Mo", "Mo", "Mo", "Mo", "Mo"], "cartesian_positions_angstrom": [[4.621, 0.291, -14.832], [9.239, 0.33, -14.818], [11.595, 4.335, -14.801], [6.879, 4.338, -14.8], [7.852, 6.412, -14.372], [10.618, 6.41, -14.375], [10.217, 2.465, -14.222], [8.254, 2.465, -14.222], [5.533, 2.362, -14.142], [3.707, 2.362, -14.143], [12.445, 6.404, -14.12], [6.024, 6.403, -14.116], [9.238, 4.514, -13.583], [6.974, 0.539, -13.512], [2.268, 0.539, -13.508], [4.621, 4.414, -13.25], [9.233, 1.638, -12.548], [6.851, 3.115, -12.381], [2.394, 3.113, -12.382], [4.622, 1.209, -12.296], [4.615, 6.811, -12.304], [10.899, 6.125, -12.255], [7.565, 6.118, -12.255], [4.615, 4.439, -10.582], [9.23, 7.11, -10.446], [3.02, 1.743, -10.354], [6.209, 1.745, -10.351], [10.715, 4.415, -10.358], [7.742, 4.413, -10.354], [12.298, 7.165, -10.35], [6.161, 7.166, -10.353], [9.229, 1.789, -10.251], [3.078, 3.554, -9.836], [6.149, 3.555, -9.832], [4.614, 6.216, -9.83], [4.614, 0.888, -9.806], [10.761, 6.224, -9.788], [7.697, 6.224, -9.79], [1.532, 0.891, -9.657], [7.697, 0.892, -9.655], [9.23, 3.554, -9.656], [3.076, 3.554, -7.908], [6.154, 3.554, -7.907], [4.615, 6.218, -7.911], [4.615, 0.892, -7.886], [10.767, 6.219, -7.884], [7.694, 6.219, -7.884], [9.23, 3.555, -7.802], [7.693, 0.89, -7.801], [1.537, 0.89, -7.803], [4.615, 2.668, -7.286], [6.152, 5.33, -7.286], [3.079, 5.329, -7.286], [10.757, 7.989, -7.254], [7.704, 7.989, -7.254], [9.23, 5.343, -7.25], [4.615, 7.978, -7.227], [1.552, 2.673, -7.226], [7.679, 2.674, -7.226], [0.001, -0.009, -5.336], [1.547, 2.67, -5.336], [3.08, 5.329, -5.365], [3.083, -0.002, -5.348], [4.616, 2.668, -5.365], [6.152, 5.329, -5.365], [6.149, -0.002, -5.348], [7.685, 2.67, -5.336], [9.231, 5.336, -5.347], [7.69, 0.887, -4.722], [9.231, 3.556, -4.721], [10.772, 6.216, -4.727], [1.542, 0.887, -4.722], [3.084, 3.557, -4.726], [4.616, 6.21, -4.726], [4.616, 0.892, -4.726], [6.148, 3.557, -4.726], [7.69, 6.216, -4.727], [7.692, 0.888, -2.831], [9.23, 3.553, -2.831], [10.768, 6.217, -2.831], [1.538, 0.888, -2.831], [3.077, 3.553, -2.831], [4.615, 6.217, -2.831], [4.615, 0.888, -2.831], [6.153, 3.553, -2.831], [7.692, 6.217, -2.831], [6.153, 1.776, -2.204], [7.692, 4.441, -2.204], [9.23, 7.105, -2.204], [9.23, 1.776, -2.204], [10.768, 4.441, -2.204], [12.307, 7.105, -2.204], [3.077, 1.776, -2.204], [4.615, 4.441, -2.204], [6.153, 7.105, -2.204], [6.153, 1.776, -0.317], [7.692, 4.441, -0.317], [9.23, 7.105, -0.317], [9.23, 1.776, -0.317], [10.768, 4.441, -0.317], [12.307, 7.105, -0.317], [3.077, 1.776, -0.317], [4.615, 4.441, -0.317], [6.153, 7.105, -0.317], [0.0, 0.0, 0.307], [1.538, 2.664, 0.307], [3.077, 5.329, 0.307], [3.077, 0.0, 0.307], [4.615, 2.664, 0.307], [6.153, 5.329, 0.307], [6.153, 0.0, 0.307], [7.692, 2.664, 0.307], [9.23, 5.329, 0.307], [0.0, 0.0, 2.2], [1.538, 2.664, 2.2], [3.077, 5.329, 2.2], [3.077, 0.0, 2.2], [4.615, 2.664, 2.2], [6.153, 5.329, 2.2], [6.153, 0.0, 2.2], [7.692, 2.664, 2.2], [9.23, 5.329, 2.2], [6.153, 1.776, 2.831], [7.692, 4.441, 2.831], [9.23, 7.105, 2.831], [9.23, 1.776, 2.831], [10.768, 4.441, 2.831], [12.307, 7.105, 2.831], [3.077, 1.776, 2.831], [4.615, 4.441, 2.831], [6.153, 7.105, 2.831], [6.147, 1.772, 4.703], [7.691, 4.427, 4.706], [9.239, 7.104, 4.721], [9.237, 1.772, 4.703], [10.774, 4.446, 4.732], [12.307, 7.085, 4.716], [3.077, 1.798, 4.724], [4.611, 4.444, 4.732], [6.145, 7.104, 4.721], [7.692, 0.873, 5.284], [9.235, 3.544, 5.336], [10.776, 6.212, 5.397], [1.55, 0.895, 5.34], [3.077, 3.577, 5.408], [4.608, 6.21, 5.394], [4.603, 0.895, 5.34], [6.15, 3.543, 5.339], [7.692, 6.207, 5.307], [7.69, 0.857, 7.13], [7.69, 6.189, 7.159], [9.24, 3.535, 7.215], [6.143, 3.533, 7.222], [4.588, 0.903, 7.221], [1.564, 0.902, 7.22], [4.616, 6.22, 7.318], [10.767, 6.225, 7.323], [3.075, 3.606, 7.348], [7.694, 2.611, 7.754], [0.013, 0.029, 7.797], [6.14, 0.036, 7.805], [9.212, 5.301, 7.836], [6.17, 5.299, 7.838], [7.692, 7.945, 7.852], [10.777, 2.686, 7.884], [4.602, 2.686, 7.886], [12.306, 5.388, 8.09], [7.745, 2.165, 9.549], [9.392, 0.464, 9.612], [6.001, 0.5, 9.619], [8.891, 5.334, 9.7], [6.492, 5.334, 9.705], [7.7, 7.431, 9.703], [10.589, 2.528, 9.796], [4.776, 2.528, 9.8], [12.306, 5.415, 10.131], [9.882, 7.138, 11.461], [5.498, 7.135, 11.466], [7.684, 3.468, 11.48], [3.067, 3.251, 11.544], [7.69, 0.489, 11.553], [5.313, 4.518, 11.665], [10.057, 4.522, 11.668], [3.07, 0.664, 11.742], [5.397, 1.945, 12.782], [9.974, 1.944, 12.786], [12.302, 5.978, 12.814], [7.687, 6.003, 12.851], [10.96, 7.882, 13.439], [13.644, 7.879, 13.44], [9.05, 7.882, 13.482], [6.323, 7.884, 13.489], [6.668, 3.907, 13.501], [8.698, 3.907, 13.501], [11.332, 3.878, 13.543], [4.041, 3.878, 13.544], [7.686, 1.854, 14.052], [10.008, 5.841, 14.143], [5.365, 5.842, 14.145], [3.072, 1.831, 14.166], [12.304, 7.244, 15.43], [9.992, 3.234, 15.449], [7.688, 7.24, 15.443], [5.384, 3.233, 15.451], [5.389, 0.567, 15.453], [7.686, 4.564, 15.456], [0.753, 0.568, 15.455], [3.072, 4.566, 15.483], [9.996, 5.845, 16.788], [7.687, 1.842, 16.779], [5.38, 5.845, 16.789], [3.072, 1.846, 16.801], [6.366, 7.884, 17.433], [4.08, 3.879, 17.432], [11.002, 7.88, 17.436], [8.652, 3.875, 17.438], [13.602, 7.88, 17.439], [11.292, 3.88, 17.433], [9.008, 7.884, 17.433], [6.722, 3.876, 17.44], [9.98, 1.953, 18.079], [12.302, 5.947, 18.085], [5.396, 1.953, 18.079], [7.689, 5.95, 18.066], [5.378, 7.238, 19.476], [3.074, 3.216, 19.454], [10.0, 7.238, 19.475], [7.69, 3.228, 19.498], [7.687, 0.547, 19.371], [9.968, 4.564, 19.306], [3.072, 0.563, 19.332], [5.406, 4.564, 19.304]]}, "structure_relaxed_in_r2scan": {"lattice_angstrom": [[9.23, 0.0, 0.0], [4.615, 7.993, 0.0], [3.062, -2.422, 35.614]], "species": ["Mo", "Mo", "Mo", "Mo", "B", "B", "B", "B", "B", "B", "B", "B", "Mo", "Mo", "Mo", "Mo", "Si", "Mo", "Mo", "Mo", "Mo", "Mo", "Mo", "Si", "Si", "Si", "Si", "Si", "Si", "Si", "Si", "Si", "C", "C", "C", "C", "C", "C", "C", "C", "C", "Si", "Si", "Si", "Si", "Si", "Si", "Si", "Si", "Si", "C", "C", "C", "C", "C", "C", "C", "C", "C", "Si", "Si", "Si", "Si", "Si", "Si", "Si", "Si", "Si", "C", "C", "C", "C", "C", "C", "C", "C", "C", "Si", "Si", "Si", "Si", "Si", "Si", "Si", "Si", "Si", "C", "C", "C", "C", "C", "C", "C", "C", "C", "Si", "Si", "Si", "Si", "Si", "Si", "Si", "Si", "Si", "C", "C", "C", "C", "C", "C", "C", "C", "C", "Si", "Si", "Si", "Si", "Si", "Si", "Si", "Si", "Si", "C", "C", "C", "C", "C", "C", "C", "C", "C", "Si", "Si", "Si", "Si", "Si", "Si", "Si", "Si", "Si", "C", "C", "C", "C", "C", "C", "C", "C", "C", "Si", "Si", "Si", "Si", "Si", "Si", "Si", "Si", "Si", "C", "C", "C", "C", "C", "C", "C", "C", "C", "Si", "Si", "Si", "Si", "Si", "Si", "Si", "Si", "Si", "Mo", "Mo", "Mo", "Mo", "Mo", "Mo", "Mo", "Mo", "Mo", "Mo", "Mo", "Mo", "B", "B", "B", "B", "B", "B", "B", "B", "Mo", "Mo", "Mo", "Mo", "Mo", "Mo", "Mo", "Mo", "Mo", "Mo", "Mo", "Mo", "Mo", "Mo", "Mo", "Mo", "B", "B", "B", "B", "B", "B", "B", "B", "Mo", "Mo", "Mo", "Mo", "Mo", "Mo", "Mo", "Mo", "Mo", "Mo", "Mo", "Mo"], "cartesian_positions_angstrom": [[4.624, 0.292, -14.91], [9.23, 0.237, -14.877], [11.614, 4.301, -14.92], [6.853, 4.294, -14.908], [7.914, 6.374, -14.361], [10.553, 6.366, -14.359], [10.206, 2.351, -14.309], [8.254, 2.344, -14.311], [5.547, 2.364, -14.262], [3.687, 2.355, -14.267], [12.441, 6.32, -14.186], [6.024, 6.314, -14.197], [9.227, 4.4, -13.706], [6.932, 0.427, -13.569], [2.298, 0.42, -13.587], [4.602, 4.38, -13.31], [9.232, 1.503, -12.593], [6.987, 3.089, -12.556], [2.255, 3.077, -12.556], [4.62, 1.465, -12.385], [4.622, 6.722, -12.299], [11.082, 5.857, -12.336], [7.38, 5.871, -12.332], [4.612, 4.403, -10.566], [9.228, 7.065, -10.574], [3.004, 1.802, -10.382], [6.223, 1.802, -10.384], [10.761, 4.314, -10.348], [7.701, 4.312, -10.352], [12.296, 7.172, -10.374], [6.166, 7.17, -10.368], [9.231, 1.777, -10.303], [3.113, 3.55, -9.701], [6.115, 3.55, -9.705], [4.614, 6.223, -9.834], [4.614, 0.867, -9.891], [10.763, 6.185, -9.857], [7.697, 6.183, -9.852], [1.542, 0.891, -9.677], [7.687, 0.893, -9.68], [9.23, 3.522, -9.649], [3.086, 3.546, -7.845], [6.142, 3.546, -7.847], [4.615, 6.226, -7.913], [4.614, 0.884, -7.929], [10.765, 6.203, -7.92], [7.693, 6.202, -7.918], [9.23, 3.538, -7.809], [7.686, 0.887, -7.827], [1.543, 0.887, -7.825], [4.614, 2.642, -7.24], [6.149, 5.336, -7.269], [3.08, 5.337, -7.27], [10.753, 7.976, -7.275], [7.706, 7.976, -7.274], [9.229, 5.332, -7.259], [4.614, 7.987, -7.233], [1.546, 2.66, -7.205], [7.683, 2.661, -7.206], [-0.002, -0.01, -5.346], [1.545, 2.662, -5.332], [3.078, 5.336, -5.362], [3.085, -0.006, -5.363], [4.614, 2.65, -5.35], [6.152, 5.333, -5.362], [6.146, -0.008, -5.364], [7.685, 2.664, -5.332], [9.229, 5.332, -5.355], [7.688, 0.882, -4.721], [9.231, 3.552, -4.716], [10.767, 6.215, -4.726], [1.541, 0.88, -4.72], [3.083, 3.557, -4.72], [4.616, 6.212, -4.719], [4.616, 0.879, -4.719], [6.145, 3.555, -4.72], [7.691, 6.216, -4.726], [7.692, 0.888, -2.831], [9.23, 3.553, -2.831], [10.768, 6.217, -2.831], [1.538, 0.888, -2.831], [3.077, 3.553, -2.831], [4.615, 6.217, -2.831], [4.615, 0.888, -2.831], [6.153, 3.553, -2.831], [7.692, 6.217, -2.831], [6.153, 1.776, -2.204], [7.692, 4.441, -2.204], [9.23, 7.105, -2.204], [9.23, 1.776, -2.204], [10.768, 4.441, -2.204], [12.307, 7.105, -2.204], [3.077, 1.776, -2.204], [4.615, 4.441, -2.204], [6.153, 7.105, -2.204], [6.153, 1.776, -0.317], [7.692, 4.441, -0.317], [9.23, 7.105, -0.317], [9.23, 1.776, -0.317], [10.768, 4.441, -0.317], [12.307, 7.105, -0.317], [3.077, 1.776, -0.317], [4.615, 4.441, -0.317], [6.153, 7.105, -0.317], [0.0, 0.0, 0.307], [1.538, 2.664, 0.307], [3.077, 5.329, 0.307], [3.077, 0.0, 0.307], [4.615, 2.664, 0.307], [6.153, 5.329, 0.307], [6.153, 0.0, 0.307], [7.692, 2.664, 0.307], [9.23, 5.329, 0.307], [0.0, 0.0, 2.2], [1.538, 2.664, 2.2], [3.077, 5.329, 2.2], [3.077, 0.0, 2.2], [4.615, 2.664, 2.2], [6.153, 5.329, 2.2], [6.153, 0.0, 2.2], [7.692, 2.664, 2.2], [9.23, 5.329, 2.2], [6.153, 1.776, 2.831], [7.692, 4.441, 2.831], [9.23, 7.105, 2.831], [9.23, 1.776, 2.831], [10.768, 4.441, 2.831], [12.307, 7.105, 2.831], [3.077, 1.776, 2.831], [4.615, 4.441, 2.831], [6.153, 7.105, 2.831], [6.146, 1.776, 4.706], [7.691, 4.428, 4.712], [9.236, 7.104, 4.725], [9.236, 1.774, 4.706], [10.772, 4.448, 4.735], [12.308, 7.087, 4.718], [3.078, 1.803, 4.728], [4.61, 4.445, 4.736], [6.145, 7.106, 4.725], [7.69, 0.876, 5.275], [9.233, 3.544, 5.338], [10.774, 6.215, 5.386], [1.552, 0.899, 5.336], [3.075, 3.583, 5.401], [4.609, 6.212, 5.388], [4.601, 0.896, 5.337], [6.15, 3.545, 5.343], [7.689, 6.209, 5.307], [7.693, 0.859, 7.121], [7.69, 6.193, 7.167], [9.243, 3.534, 7.224], [6.138, 3.532, 7.23], [4.588, 0.902, 7.223], [1.562, 0.905, 7.222], [4.611, 6.225, 7.32], [10.767, 6.227, 7.316], [3.076, 3.621, 7.352], [7.691, 2.605, 7.758], [0.01, 0.037, 7.79], [6.145, 0.039, 7.785], [9.211, 5.302, 7.837], [6.169, 5.302, 7.838], [7.689, 7.946, 7.862], [10.783, 2.69, 7.89], [4.596, 2.685, 7.896], [12.301, 5.406, 8.079], [7.712, 2.154, 9.557], [9.399, 0.484, 9.61], [5.995, 0.483, 9.604], [8.884, 5.336, 9.695], [6.504, 5.337, 9.697], [7.69, 7.441, 9.717], [10.587, 2.512, 9.801], [4.781, 2.487, 9.808], [12.287, 5.514, 10.139], [9.85, 7.121, 11.408], [5.526, 7.113, 11.418], [7.677, 3.529, 11.428], [3.077, 3.29, 11.536], [7.692, 0.475, 11.524], [5.314, 4.555, 11.685], [10.048, 4.563, 11.699], [3.068, 0.748, 11.722], [5.396, 1.958, 12.801], [9.972, 1.963, 12.806], [12.302, 5.997, 12.847], [7.679, 6.003, 12.884], [10.935, 7.898, 13.398], [13.662, 7.9, 13.397], [9.028, 7.909, 13.446], [6.342, 7.912, 13.454], [6.699, 3.91, 13.492], [8.661, 3.913, 13.493], [11.336, 3.907, 13.536], [4.034, 3.907, 13.543], [7.681, 1.839, 14.042], [9.996, 5.861, 14.133], [5.364, 5.861, 14.138], [3.072, 1.861, 14.162], [12.297, 7.278, 15.401], [9.984, 3.269, 15.417], [7.677, 7.262, 15.406], [5.371, 3.262, 15.418], [5.378, 0.568, 15.43], [7.684, 4.574, 15.461], [0.759, 0.578, 15.434], [3.069, 4.572, 15.477], [9.987, 5.857, 16.808], [7.68, 1.867, 16.778], [5.373, 5.864, 16.806], [3.067, 1.853, 16.801], [6.358, 7.899, 17.416], [4.08, 3.897, 17.43], [10.985, 7.894, 17.419], [8.658, 3.898, 17.43], [13.603, 7.897, 17.408], [11.283, 3.897, 17.425], [9.001, 7.891, 17.414], [6.685, 3.897, 17.43], [9.969, 1.97, 18.033], [12.294, 5.979, 18.049], [5.383, 1.966, 18.032], [7.678, 5.948, 18.054], [5.376, 7.262, 19.462], [3.063, 3.257, 19.451], [9.977, 7.256, 19.469], [7.675, 3.276, 19.51], [7.684, 0.552, 19.316], [9.981, 4.571, 19.314], [3.066, 0.556, 19.315], [5.372, 4.58, 19.318]]}}, {"contact_face": "(301)", "contact_strains_percent": [0.6, -3.8], "area_angstrom2": 41.0, "formula": "C40B14Mo29Si44", "electron_barrier_eV": 1.52, "hole_barrier_eV": 1.38, "interface_energy_J_per_m2": 2.49, "rough_electron_barrier_at_the_opposite_face_eV": 0.84, "k_mesh": [6, 4, 1], "largest_force_eV_per_angstrom": 0.088, "relaxation_settled": true, "thickest_mixed_layer_angstrom": 0.0, "contact_atoms": 43, "contact_atoms_over_3.6_angstrom_from_the_semiconductors": 27, "structure_from_the_learned_potential": {"lattice_angstrom": [[4.615, 2.664, 0.0], [-6.153, 5.329, 0.0], [-1.706, 1.477, 34.574]], "species": ["B", "Mo", "Mo", "B", "Mo", "Mo", "B", "Mo", "Mo", "B", "Mo", "Mo", "Si", "Si", "Si", "Si", "Si", "C", "C", "C", "C", "C", "Si", "Si", "Si", "Si", "Si", "C", "C", "C", "C", "C", "Si", "Si", "Si", "Si", "Si", "C", "C", "C", "C", "C", "Si", "Si", "Si", "Si", "Si", "C", "C", "C", "C", "C", "Si", "Si", "Si", "Si", "Si", "C", "C", "C", "C", "C", "Si", "Si", "Si", "Si", "Si", "C", "C", "C", "C", "C", "Si", "Si", "Si", "Si", "Si", "C", "C", "C", "C", "C", "Si", "Si", "Si", "Si", "Si", "C", "C", "C", "C", "C", "Si", "Si", "Si", "Si", "Mo", "B", "Mo", "Mo", "Mo", "B", "Mo", "B", "Mo", "Mo", "B", "Mo", "Mo", "B", "Mo", "Mo", "B", "Mo", "Mo", "B", "Mo", "Mo", "B", "Mo", "Mo", "B", "Mo", "Mo", "B", "Mo", "Mo"], "cartesian_positions_angstrom": [[-2.678, 5.994, -15.106], [-1.513, 2.319, -14.755], [-3.662, 4.0, -14.631], [2.112, 2.958, -14.212], [-1.717, 7.744, -13.866], [-1.083, 5.033, -13.558], [1.25, 4.464, -13.603], [-3.783, 6.239, -12.982], [0.222, 2.622, -12.883], [-4.778, 4.248, -12.575], [-2.831, 3.408, -12.162], [2.843, 3.584, -12.145], [-4.64, 4.472, -10.441], [-1.458, 4.489, -10.45], [-3.092, 7.05, -10.414], [0.018, 1.798, -10.401], [1.5, 4.434, -10.24], [-3.075, 3.593, -9.788], [-1.525, 6.231, -9.787], [3.081, 3.536, -9.766], [-4.627, 6.208, -9.753], [-0.019, 3.556, -9.701], [-1.531, 6.222, -7.883], [-3.07, 3.571, -7.884], [-4.617, 6.213, -7.866], [3.077, 3.544, -7.869], [-0.01, 3.552, -7.832], [0.005, 5.341, -7.256], [-3.07, 5.335, -7.258], [-1.549, 2.66, -7.251], [-1.54, 7.992, -7.252], [1.538, 2.661, -7.248], [-3.073, 5.331, -5.353], [-1.543, 2.664, -5.348], [0.003, 5.335, -5.352], [0.0, -0.0, -5.35], [1.541, 2.663, -5.348], [1.539, 0.887, -4.724], [-3.076, 3.555, -4.722], [-1.537, 6.218, -4.724], [3.077, 3.553, -4.722], [-0.0, 3.554, -4.728], [1.538, 0.888, -2.831], [-3.077, 3.553, -2.831], [-1.538, 6.217, -2.831], [3.077, 3.553, -2.831], [0.0, 3.553, -2.831], [0.0, 1.776, -2.204], [-4.615, 4.441, -2.204], [-3.077, 7.105, -2.204], [1.538, 4.441, -2.204], [-1.538, 4.441, -2.204], [0.0, 1.776, -0.317], [-4.615, 4.441, -0.317], [-3.077, 7.105, -0.317], [1.538, 4.441, -0.317], [-1.538, 4.441, -0.317], [-3.077, 5.329, 0.307], [-1.538, 2.664, 0.307], [0.0, 5.329, 0.307], [0.0, 0.0, 0.307], [1.538, 2.664, 0.307], [-3.077, 5.329, 2.2], [-1.538, 2.664, 2.2], [0.0, 5.329, 2.2], [0.0, 0.0, 2.2], [1.538, 2.664, 2.2], [0.0, 1.776, 2.831], [-4.615, 4.441, 2.831], [-3.077, 7.105, 2.831], [1.538, 4.441, 2.831], [-1.538, 4.441, 2.831], [0.011, 1.768, 4.715], [-4.628, 4.441, 4.736], [-3.079, 7.096, 4.735], [1.544, 4.444, 4.709], [-1.54, 4.443, 4.714], [1.538, 0.888, 5.387], [-3.078, 3.557, 5.322], [-1.549, 6.206, 5.384], [3.082, 3.556, 5.343], [0.009, 3.544, 5.307], [0.01, 3.545, 7.172], [-3.089, 3.586, 7.2], [3.09, 3.581, 7.224], [-1.582, 6.161, 7.31], [-4.587, 6.201, 7.315], [0.02, 5.281, 7.786], [-1.529, 2.711, 7.803], [4.598, 2.659, 7.863], [1.55, 2.698, 7.857], [-3.115, 5.284, 7.966], [0.4, 5.16, 9.617], [1.659, 3.154, 9.676], [-1.748, 2.971, 9.691], [-1.493, 7.829, 9.734], [-3.519, 4.831, 10.255], [-0.978, 1.398, 10.752], [-1.259, 5.784, 11.268], [2.786, 2.081, 11.448], [0.052, 3.283, 11.766], [-2.247, 3.853, 11.861], [0.746, 0.601, 12.112], [-3.136, 5.349, 12.525], [2.65, 4.37, 12.837], [0.532, 6.045, 13.056], [1.642, 2.381, 13.432], [-2.144, 7.104, 13.829], [-1.488, 4.474, 13.899], [0.776, 3.902, 14.077], [-4.224, 5.563, 14.646], [-0.186, 1.917, 14.712], [-0.534, 6.198, 15.228], [2.375, 3.012, 15.583], [-2.862, 2.962, 15.52], [-1.476, 7.808, 15.943], [-0.296, 4.068, 16.358], [-2.406, 5.764, 16.509], [-1.236, 2.048, 16.935], [-4.457, 4.219, 17.338], [1.061, 1.51, 17.279], [-2.155, 3.624, 17.638], [3.595, 2.606, 18.116], [1.509, 4.284, 18.224], [-3.483, 5.947, 18.768], [-0.545, 2.735, 19.101], [-1.215, 5.372, 18.958]]}, "structure_relaxed_in_r2scan": {"lattice_angstrom": [[4.615, 2.664, 0.0], [-6.153, 5.329, 0.0], [-1.676, 1.43, 34.596]], "species": ["B", "Mo", "Mo", "B", "Mo", "Mo", "B", "Mo", "Mo", "B", "Mo", "Mo", "Si", "Si", "Si", "Si", "Si", "C", "C", "C", "C", "C", "Si", "Si", "Si", "Si", "Si", "C", "C", "C", "C", "C", "Si", "Si", "Si", "Si", "Si", "C", "C", "C", "C", "C", "Si", "Si", "Si", "Si", "Si", "C", "C", "C", "C", "C", "Si", "Si", "Si", "Si", "Si", "C", "C", "C", "C", "C", "Si", "Si", "Si", "Si", "Si", "C", "C", "C", "C", "C", "Si", "Si", "Si", "Si", "Si", "C", "C", "C", "C", "C", "Si", "Si", "Si", "Si", "Si", "C", "C", "C", "C", "C", "Si", "Si", "Si", "Si", "Mo", "B", "Mo", "Mo", "Mo", "B", "Mo", "B", "Mo", "Mo", "B", "Mo", "Mo", "B", "Mo", "Mo", "B", "Mo", "Mo", "B", "Mo", "Mo", "B", "Mo", "Mo", "B", "Mo", "Mo", "B", "Mo", "Mo"], "cartesian_positions_angstrom": [[-2.702, 6.006, -15.112], [-1.54, 2.31, -14.774], [-3.657, 4.002, -14.614], [2.093, 2.98, -14.226], [-1.718, 7.753, -13.897], [-1.09, 5.061, -13.623], [1.201, 4.475, -13.592], [-3.746, 6.267, -13.003], [0.206, 2.575, -12.922], [-4.8, 4.281, -12.586], [-2.824, 3.45, -12.15], [2.844, 3.624, -12.169], [-4.651, 4.471, -10.46], [-1.458, 4.481, -10.404], [-3.099, 7.001, -10.459], [0.043, 1.814, -10.428], [1.5, 4.43, -10.251], [-3.072, 3.592, -9.788], [-1.523, 6.225, -9.771], [3.092, 3.516, -9.8], [-4.636, 6.196, -9.735], [-0.009, 3.559, -9.686], [-1.533, 6.224, -7.879], [-3.074, 3.567, -7.881], [-4.62, 6.207, -7.863], [3.081, 3.536, -7.889], [-0.004, 3.552, -7.827], [0.005, 5.34, -7.245], [-3.07, 5.332, -7.25], [-1.548, 2.654, -7.257], [-1.543, 7.991, -7.242], [1.543, 2.658, -7.247], [-3.074, 5.328, -5.352], [-1.544, 2.659, -5.353], [0.002, 5.335, -5.35], [-0.003, -0.001, -5.349], [1.543, 2.661, -5.35], [1.539, 0.886, -4.722], [-3.076, 3.553, -4.72], [-1.539, 6.217, -4.72], [3.076, 3.552, -4.719], [-0.002, 3.552, -4.728], [1.538, 0.888, -2.831], [-3.077, 3.553, -2.831], [-1.538, 6.217, -2.831], [3.077, 3.553, -2.831], [0.0, 3.553, -2.831], [0.0, 1.776, -2.204], [-4.615, 4.441, -2.204], [-3.077, 7.105, -2.204], [1.538, 4.441, -2.204], [-1.538, 4.441, -2.204], [0.0, 1.776, -0.317], [-4.615, 4.441, -0.317], [-3.077, 7.105, -0.317], [1.538, 4.441, -0.317], [-1.538, 4.441, -0.317], [-3.077, 5.329, 0.307], [-1.538, 2.664, 0.307], [0.0, 5.329, 0.307], [0.0, 0.0, 0.307], [1.538, 2.664, 0.307], [-3.077, 5.329, 2.2], [-1.538, 2.664, 2.2], [0.0, 5.329, 2.2], [0.0, 0.0, 2.2], [1.538, 2.664, 2.2], [0.0, 1.776, 2.831], [-4.615, 4.441, 2.831], [-3.077, 7.105, 2.831], [1.538, 4.441, 2.831], [-1.538, 4.441, 2.831], [0.01, 1.774, 4.716], [-4.624, 4.448, 4.736], [-3.078, 7.103, 4.737], [1.545, 4.448, 4.709], [-1.538, 4.449, 4.714], [1.536, 0.897, 5.382], [-3.076, 3.561, 5.319], [-1.546, 6.214, 5.38], [3.084, 3.562, 5.344], [0.008, 3.55, 5.304], [0.017, 3.561, 7.167], [-3.075, 3.592, 7.197], [3.099, 3.59, 7.229], [-1.572, 6.178, 7.305], [-4.588, 6.212, 7.313], [0.028, 5.3, 7.783], [-1.513, 2.724, 7.812], [4.605, 2.672, 7.881], [1.555, 2.712, 7.857], [-3.112, 5.29, 7.954], [0.375, 5.148, 9.619], [1.646, 3.163, 9.678], [-1.769, 2.987, 9.683], [-1.526, 7.812, 9.744], [-3.528, 4.836, 10.232], [-1.025, 1.401, 10.754], [-1.274, 5.754, 11.251], [2.772, 2.085, 11.454], [0.015, 3.274, 11.778], [-2.252, 3.831, 11.842], [0.74, 0.596, 12.074], [-3.152, 5.342, 12.536], [2.629, 4.368, 12.835], [0.536, 6.036, 13.016], [1.62, 2.365, 13.41], [-2.147, 7.099, 13.816], [-1.494, 4.462, 13.882], [0.751, 3.906, 14.079], [-4.255, 5.547, 14.625], [-0.179, 1.914, 14.724], [-0.536, 6.177, 15.204], [2.366, 3.003, 15.544], [-2.863, 2.946, 15.54], [-1.492, 7.821, 15.942], [-0.302, 4.041, 16.351], [-2.392, 5.765, 16.487], [-1.222, 2.007, 16.924], [-4.463, 4.207, 17.314], [1.083, 1.481, 17.31], [-2.151, 3.613, 17.641], [3.58, 2.556, 18.11], [1.525, 4.269, 18.217], [-3.462, 5.882, 18.761], [-0.53, 2.699, 19.071], [-1.201, 5.332, 18.954]]}}], "notes_on_the_results": {"notes": ["the search could add or remove atoms at the chemical potentials given, as if from a reservoir, and the interface energy includes what that gained; had the two crystals been their only source, with pure elements left over, the same cells would give 2.96 J/m², or less if those elements reacted in turn"]}, "run_times": ["structure search with the learned potential PET-MAD, 6 runs (127 to 237 atoms): 574 to 1,385 s each on 16 vCPUs (AMD EPYC, Intel Xeon).", "r²SCAN relaxation in our DFT code, 4 runs (127 to 237 atoms): 171 to 983 s each on 16 vCPUs (Intel Xeon).", "r²SCAN single point in our DFT code (237 atoms): 1,722 s on 16 vCPUs (Intel Xeon).", "r²SCAN single point in our DFT code, 3 runs (127 to 232 atoms): 176 to 475 s each on 16 vCPUs (Intel Xeon)."]}